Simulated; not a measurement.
{"formula": "Sc2Ga2Sn", "space_group": "P4/mbm", "property": "orbital make-up of the electronic states", "method": {"name": "r²SCAN, with Löwdin's projections of the states", "program": "our DFT code", "known_error": "In our tests on 61 crystals, our DFT code and VASP agreed within 0.05 eV on a centre and 1 point on a share nine times in ten, but another choice of orbitals often changes a share by 10 to 60% of itself, and typically moves a centre by 0.1 eV, or by 0.3 for an early metal's d and 0.7 for a metal's p."}, "notes": ["Our DFT code projects the states on free atoms' orbitals, made orthogonal by Löwdin's method, and our own script averages over energy, so counts and shares are approximate.", "A shell's centre is the mean energy of the middle 80% of its filled states, over all its element's atoms, and its marks are the means around their 10% and 90% points. Its count includes its share of the bonds, so a formally empty shell has one too.", "Energies are from the Fermi level, and states are counted down to −17 eV. A shell may have gaps between its marks, so its centre is a mean and needn't be a level. Weight in a distant band can pull a mark far out, and the centre too.", "Densities of states are of both spins, and are converged to about 5%, except beside narrow peaks and in dips. Those at the Fermi level are averaged over about 0.1 eV, so beside a steep edge they take in its tail.", "The rest of the states lies in shells that aren't named, such as most elements' outer s, or in no orbital, as between the atoms. Most metals' empty p shells aren't projected on, so their neighbours' counts and shares take in part of that weight.", "The d shell of Sc is wide enough to take in part of the neighbours' states, so its weight in the filled states and at the Fermi level can be too high.", "These states are calculated without spin–orbit coupling, which would split Sn 5p."], "structure": {"cell": {"a": 6.951, "c": 4.11}, "sites": [["Sc", "4g", 0.1724, 0.6724, 0], ["Ga", "4h", 0.3761, 0.8761, 0.5], ["Sn", "2b", 0, 0, 0.5]], "relaxed_in": "r²SCAN", "starting_structure": "a calculated one from the Alexandria database"}, "values": {"filled_shells": {"Sc 3d": {"electrons_per_atom": 1.9, "centre_eV": -1.83, "lower_mark_eV": -5.9, "upper_mark_eV": -0.3}, "Ga 4s": {"electrons_per_atom": 1.1, "centre_eV": -7.06, "lower_mark_eV": -10.0, "upper_mark_eV": -2.7}, "Ga 4p": {"electrons_per_atom": 2.5, "centre_eV": -3.19, "lower_mark_eV": -8.1, "upper_mark_eV": -0.9}, "Sn 5s": {"electrons_per_atom": 1.2, "centre_eV": -8.19, "lower_mark_eV": -10.3, "upper_mark_eV": -3.2}, "Sn 5p": {"electrons_per_atom": 2.8, "centre_eV": -3.63, "lower_mark_eV": -7.5, "upper_mark_eV": -1.3}}, "states_at_the_fermi_level_per_eV_per_atom": 0.35, "mean_states_per_eV_per_atom_in_ranges_from_the_fermi_level": {"−1.5 to 0 eV": 0.48, "−0.3 to 0 eV": 0.32, "0 to 0.3 eV": 0.41, "0 to 1.5 eV": 0.76}, "shares_at_the_fermi_level_percent": {"Sc 3d": 68, "Ga 4p": 15, "Sn 5p": 7, "Sn 5s": 2, "Ga 4s": 2, "the rest": 5}, "states_at_the_fermi_level_per_eV_per_atom_of_its_element": {"Sc 3d": 0.59, "Ga 4s": 0.015, "Ga 4p": 0.13, "Sn 5s": 0.039, "Sn 5p": 0.12}}, "ground_state": {"method": "r²SCAN", "program": "our DFT code", "energy_above_hull_meV_per_atom": 35, "magnetic_order": "none"}, "notes_on_the_results": {"notes": ["Within 1.5 eV of the Fermi level the density of states, per eV and atom and averaged over about 0.1 eV, is highest (1.36) at +1.30 eV. Within 1.5 eV of the Fermi level it is lowest (0.31) at −0.20 eV."]}, "run_times": {"this_property": ["Our DFT code, r²SCAN single point with density of states (10 atoms, 225 k-points, 1,600-point k-mesh for the density of states): 23 s on 16 vCPUs (AMD EPYC)."]}}